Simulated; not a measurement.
{"formula": "SrAlNbO5", "space_group": "C2/c", "property": "phonon spectrum", "method": {"name": "harmonic phonons by finite displacements in r²SCAN", "program": "Our DFT code for the forces and phonopy 4.13 for the interpolation, with our own scripts for the force constants and sums", "known_error": "In our tests of r²SCAN, 11 of 136 crystals with a measured structure had an imaginary mode, and in 7 crystals whose lowest mode was at 20i to 73i cm⁻¹, VASP's lay within 9 cm⁻¹ of it."}, "notes": ["The force constants are from frozen waves at 6 distinct wavevectors, on a superlattice that is at least 11 Å across.", "The LO–TO splitting is from Born charges and ε∞ found by perturbation theory in our DFT code with r²SCAN.", "The zone's boundary is listed only where a wave doubles the cell.", "The dispersion's lines are in the reciprocal axes of the conventional cell, and run from Γ up to the wave that doubles the primitive cell. A point with * is interpolated, which is least sure for the lowest branches, and can make a real mode imaginary. At ζ = 0 the longitudinal modes have their shift for that direction.", "A negative frequency is an imaginary one.", "Wavevectors q are in the reciprocal axes of the conventional cell. After ≡ comes the shortest equivalent one.", "The remaining notes are on the crystal's structure and ground state.", "In a wide-gap oxide of Ti, V, Nb, Ta, Mo or W, the gap in r²SCAN is typically 0 to 15% below the measured edge of absorption, by our tests."], "caution": "Some of these results are doubtful; see the notes after them.", "structure": {"cell": {"a": 6.871, "b": 9.131, "c": 7.438, "beta": 114.37}, "sites": [["Sr", "4e", 0, 0.3313, 0.25], ["Al", "4e", 0, 0.6863, 0.25], ["Nb", "4a", 0, 0, 0], ["O", "4e", 0, 0.0639, 0.25], ["O", "8f", 0.0941, 0.2031, 0.6068], ["O", "8f", 0.1978, 0.4355, 0.9063]], "relaxed_in": "r²SCAN", "starting_structure": "a calculated one from the Alexandria database"}, "values": {"has_imaginary_modes": true, "most_imaginary_frequency_cm-1": -10, "most_imaginary_at": "q = (1, 0, 0) ≡ (0, 1, 0)", "highest_frequency_cm-1": 920, "optical_frequencies_at_gamma_cm-1": [62, 67, 67, 112, 147, 149, 153, 163, 190, 207, 211, 225, 242, 262, 270, 277, 280, 284, 301, 320, 328, 343, 350, 379, 380, 415, 431, 437, 481, 481, 496, 499, 509, 515, 523, 526, 660, 683, 687, 698, 704, 717, 773, 831, 916], "frequencies_at_zone_boundary_cm-1": {"q = (1, 0, 0) ≡ (0, 1, 0)": [-10, 53, 79, 85, 122, 138, 140, 155, 159, 175, 185, 202, 213, 214, 234, 241, 247, 267, 271, 272, 280, 305, 338, 342, 343, 352, 358, 368, 399, 432, 453, 480, 496, 496, 510, 520, 532, 533, 544, 669, 675, 701, 707, 712, 776, 792, 878, 909], "q = (1/2, 1/2, 0)": [22, 68, 74, 82, 114, 118, 137, 137, 160, 162, 173, 192, 207, 211, 230, 234, 248, 260, 272, 272, 289, 301, 330, 332, 351, 356, 367, 376, 429, 432, 456, 456, 488, 498, 499, 506, 521, 542, 563, 667, 689, 696, 707, 708, 771, 808, 858, 917], "q = (1/2, 1/2, 1/2)": [47, 66, 99, 103, 125, 126, 135, 142, 156, 186, 198, 203, 203, 232, 235, 248, 252, 256, 265, 295, 304, 325, 334, 341, 344, 356, 363, 364, 410, 418, 448, 450, 474, 486, 500, 521, 538, 569, 639, 653, 675, 698, 711, 714, 779, 780, 877, 913], "q = (0, 0, 1/2)": [58, 58, 86, 86, 110, 110, 136, 136, 180, 180, 203, 203, 222, 222, 233, 233, 245, 245, 256, 256, 327, 327, 334, 334, 361, 361, 388, 388, 409, 409, 467, 467, 476, 476, 499, 499, 533, 533, 660, 660, 683, 683, 710, 710, 794, 794, 899, 899], "q = (1, 0, 1/2) ≡ (0, 1, 1/2)": [66, 66, 109, 109, 120, 120, 156, 156, 189, 189, 195, 195, 217, 217, 230, 230, 262, 262, 287, 287, 308, 308, 333, 333, 342, 342, 375, 375, 430, 430, 445, 445, 470, 470, 511, 511, 552, 552, 639, 639, 688, 688, 707, 707, 781, 781, 896, 896]}, "dispersion_cm-1": {"(ζ, 0, 0)": {"ζ = 0": [0, 0, 0, 67, 67, 69, 112, 147, 149, 154, 163, 201, 207, 211, 226, 242, 262, 270, 277, 280, 284, 320, 325, 343, 350, 379, 380, 411, 415, 431, 452, 481, 481, 496, 504, 509, 515, 526, 534, 683, 687, 695, 698, 717, 773, 831, 857, 916], "ζ = 1/2*": [14, 67, 77, 80, 100, 118, 145, 157, 160, 162, 171, 204, 204, 221, 229, 241, 245, 253, 257, 275, 295, 312, 319, 333, 336, 365, 368, 386, 419, 424, 460, 461, 474, 490, 501, 520, 521, 546, 554, 671, 689, 698, 700, 717, 778, 800, 864, 912], "ζ = 1": [-10, 53, 79, 85, 122, 138, 140, 155, 159, 175, 185, 202, 213, 214, 234, 241, 247, 267, 271, 272, 280, 305, 338, 342, 343, 352, 358, 368, 399, 432, 453, 480, 496, 496, 510, 520, 532, 533, 544, 669, 675, 701, 707, 712, 776, 792, 878, 909]}, "(0, ζ, 0)": {"ζ = 0": [0, 0, 0, 62, 67, 67, 112, 147, 149, 153, 163, 190, 207, 213, 225, 242, 265, 270, 280, 284, 292, 301, 328, 343, 345, 350, 380, 403, 431, 437, 456, 481, 496, 499, 506, 515, 523, 524, 526, 660, 683, 698, 704, 717, 773, 831, 847, 916], "ζ = 1/2*": [26, 42, 59, 78, 100, 130, 131, 145, 152, 162, 165, 194, 196, 218, 222, 241, 254, 264, 279, 285, 287, 306, 327, 328, 350, 355, 380, 390, 419, 435, 435, 477, 489, 503, 506, 526, 527, 533, 538, 664, 679, 700, 706, 710, 767, 818, 868, 913], "ζ = 1": [-10, 53, 79, 85, 122, 138, 140, 155, 159, 175, 185, 202, 213, 214, 234, 241, 247, 267, 271, 272, 280, 305, 338, 342, 343, 352, 358, 368, 399, 432, 453, 480, 496, 496, 510, 520, 532, 533, 544, 669, 675, 701, 707, 712, 776, 792, 878, 909]}, "(0, 0, ζ)": {"ζ = 0": [0, 0, 0, 65, 67, 112, 132, 147, 149, 163, 187, 203, 207, 211, 234, 242, 262, 274, 277, 280, 284, 320, 325, 343, 350, 371, 379, 380, 415, 431, 454, 481, 481, 496, 509, 510, 515, 526, 642, 672, 683, 687, 698, 717, 773, 831, 859, 916], "ζ = 1/4*": [36, 51, 66, 71, 93, 120, 121, 144, 165, 166, 196, 205, 214, 217, 229, 240, 254, 254, 268, 271, 303, 325, 327, 349, 351, 365, 376, 388, 415, 422, 457, 475, 484, 485, 494, 507, 528, 530, 648, 672, 675, 688, 703, 715, 780, 814, 877, 913], "ζ = 1/2": [58, 58, 86, 86, 110, 110, 136, 136, 180, 180, 203, 203, 222, 222, 233, 233, 245, 245, 256, 256, 327, 327, 334, 334, 361, 361, 388, 388, 409, 409, 467, 467, 476, 476, 499, 499, 533, 533, 660, 660, 683, 683, 710, 710, 794, 794, 899, 899]}}, "density_of_states": {"bin_width_cm-1": 50, "percent_of_modes": [1, 6, 9, 8, 10, 8, 9, 6, 5, 8, 7, 2, 1, 6, 4, 3, 1, 2, 2], "percent_imaginary": "<0.1"}, "mean_frequency_cm-1": null, "zero_point_energy_meV_per_atom": null, "vibrational_entropy_J_per_K_mol_atoms": null, "isochoric_heat_capacity_J_per_K_mol_atoms": null}, "ground_state": {"method": "r²SCAN", "program": "our DFT code", "energy_above_hull_meV_per_atom": 21, "magnetic_order": "none"}, "notes_on_the_results": {"notes": ["There are imaginary modes at 1 of the 6 wavevectors that were calculated. The lowest calculated mode is 10i cm⁻¹ at the zone-boundary point q = (1, 0, 0) ≡ (0, 1, 0). It has 65% of its kinetic energy on Nb and 33% on Sr, and moves the atoms mostly along c. Nb moves furthest. So the crystal would probably distort at 0 K, unless zero-point motion prevents it. Heat can make such a structure stable, which harmonic phonons can't show.", "The optical frequencies at Γ are without the shift of the longitudinal modes, which takes none above the highest.", "The sums over the modes don't count as values, since they need every mode to be real. With every imaginary mode taken as a real one of the same size, the sums over the zone give a mean frequency of 384 cm⁻¹, a zero-point energy of 71.5 meV per atom, and at 298 K an entropy of 18.8 and a heat capacity of 18.4 J/(K·mol of atoms). The lowest gap in the spectrum runs from 720 to 767 cm⁻¹."]}, "run_times": {"this_property": ["Our DFT code, r²SCAN single point, 31 runs (16 atoms, 4×4×4 k-mesh): 15 to 22 s each on 4 vCPUs (AMD EPYC), summing to 9.8 min.", "Our DFT code, r²SCAN single point, 91 runs (32 atoms, 32 k-points): 7 to 37 s each on 16 vCPUs, summing to 22 min.", "Our DFT code, r²SCAN DFPT permittivity and Born charges with their ground state (16 atoms, 45 k-points, further k-points of its own for the field's response): 17 s on 16 vCPUs (AMD EPYC).", "phonopy, phonon spectrum and thermal properties from given force constants (16 atoms): 11 s on 4 vCPUs (Intel Xeon).", "phonopy, phonon density of states from given force constants (16 atoms): 4 s on 4 vCPUs (Intel Xeon).", "phonopy, phonon dispersion from given force constants (16 atoms): 2 s on 4 vCPUs (Intel Xeon).", "Together these used 6.5 vCPU-hours."]}}